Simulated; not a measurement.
{"formula": "SrCoSn3", "space_group": "I4mm", "property": "electric field gradients and quadrupole couplings", "method": {"name": "r²SCAN", "program": "dft", "known_error": "In our tests on 74 crystals, 83 quadrupole couplings of various elements lay typically 10% from the measured ones, and within 25% four times in five, though small ones can be far off."}, "notes": ["The gradients are for atoms at rest. Vzz is the tensor's principal value of largest size. A coupling is the size of eQVzz/h, for the isotope's tabulated quadrupole moment Q (Stone, IAEA, INDC(NDS)-0833, 2021). A site's number counts its element's sites in the structure's order.", "Spin–orbit coupling is left out, which can move the gradients at and beside Sn. In our tests it moved some heavy elements' by next to nothing, and Bi's in Bi₂Se₃ by over half.", "The remaining notes are on the crystal's structure and ground state.", "r²SCAN puts the magnetic metals Cr, Fe and Co too low in energy beside many of their compounds, so one that has been made can seem unstable, most of all where that element is among its competing phases. r²SCAN puts grey tin, the reference for Sn, about 0.1 eV per atom too far below white tin, the metal (against the real difference in Mehl et al., arXiv:2010.07168). So a metal's formation energy can be about 0.1 eV too high for each Sn atom, as our fit to measured intermetallics also finds, with a wide scatter. That changes its energy above the hull only where elemental Sn is a competing phase."], "caution": "Some of these results are doubtful; see the notes after them.", "structure": {"cell": {"a": 4.713, "c": 10.904}, "sites": [["Sr", "2a", 0, 0, 0], ["Co", "2a", 0, 0, 0.3359], ["Sn", "2a", 0, 0, 0.5595], ["Sn", "4b", 0, 0.5, 0.2504]], "relaxed_in": "r²SCAN", "starting_structure": "a calculated one, made by putting other elements into a structure from the Materials Project or the Crystallography Open Database and relaxing it with the learned potential PET-OMat"}, "values": {"sites": {"Sr": {"Vzz_1e21_V_per_m2": 1.05, "asymmetry": 0.0, "isotope": "87Sr", "quadrupole_coupling_size_MHz": 7.71, "highest_NQR_line_MHz": 1.29}, "Co": {"Vzz_1e21_V_per_m2": -1.2, "asymmetry": 0.0, "Vzz_axis": "along c (towards a neighbouring Sn)", "isotope": "59Co", "quadrupole_coupling_size_MHz": 12.2, "highest_NQR_line_MHz": 2.6}, "Sn1": {"Vzz_1e21_V_per_m2": -11.5, "asymmetry": 0.0}, "Sn2": {"Vzz_1e21_V_per_m2": 25.0, "asymmetry": 0.54}}}, "ground_state": {"method": "r²SCAN", "program": "dft", "energy_above_hull_meV_per_atom": 63, "magnetic_order": "none"}, "notes_on_the_results": {"notes": ["By Löwdin's projections, Co's d orbitals hold 8.09 electrons, and dxy + dx²−y² − (dxz + dyz)/2 − dz² is −0.07, with z along the axis of Vzz. These counts move charge from anions to cations, so they compare only between sites with like neighbours, and to about 0.03 electron. A positive imbalance makes Vzz more positive, but uneven p orbitals, which aren't counted, often outweigh it.", "At Sr, Sn1 and Sn2, a coarser mesh of k-points may change the gradient by up to a quarter, or by 0.04 × 10²¹ V/m² where it is small."]}, "run_times": {"this_property": ["r²SCAN single point with electric field gradients (5 atoms, 3,888 k-points): 16 s on 16 vCPUs (AMD EPYC).", "r²SCAN single point with electric field gradients (5 atoms, 1,600 k-points): 30 s on 4 vCPUs (AMD EPYC).", "r²SCAN single point (5 atoms, 864 k-points): 27 s on 4 vCPUs (AMD EPYC).", "Together these used 8.1 vCPU-minutes."]}}